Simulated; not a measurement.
{"formula": "CuMg2(AsO4)2", "space_group": "P-1", "property": "lattice thermal conductivity", "of": {"temperature_K": 300}, "method": {"name": "the phonons' Boltzmann equation with three-phonon, four-phonon and isotope scattering but none by spins, and wave-like tunnelling between branches, on forces from r²SCAN", "program": "The DFT code, phono3py 4.13 and FourPhonon 1.3, with our own scripts for the force constants", "known_error": "In our test of r²SCAN near 300 K on 44 crystals that are bonded in three dimensions, it lay typically 13% above single crystals' measured values and 50% above polycrystals', and one in ten was off by a factor of 2. None of those was a metal or a magnet, or held hydrogen."}, "notes": ["The conductivity is a mean over directions, for the perfect lattice as it is at 0 K, whether or not that survives to this temperature.", "The force constants were fitted to the forces in 70 randomly displaced supercells, with Born charges found by perturbation theory with PBEsol+U, on the crystal as relaxed in that, with a U of 7 eV on Cu.", "The forces are those of the antiferromagnetic state that was calculated, at 0 K. Heat that the spins carry is left out, and so is their scattering of phonons. That scattering would lower the lattice's part, above all where the spins are disordered. In our test at 300 K, MnF₂, MnO and MnTe, and NiO and Fe₂O₃ with a U, came out at 0.7 to 1.4 times their measured conductivities, but Cr₂O₃ at 3.4 times.", "The strongest bonds set the cubic forces' share, which says little of a loosely held atom.", "The carriers' medians are weighted by the heat that each mode carries, and that of the free path needn't be the product of the other two. These medians follow whichever modes still carry the heat, so more scattering can raise them.", "Branches are counted from the lowest at each wavevector.", "The phonons' mesh has 693 wavevectors, and a listed mode's share of the heat is that of all its equivalent wavevectors together. The modes nearest Γ also stand for the longer waves that the mesh misses, so their shares, and those of the lowest frequencies, depend on the mesh.", "Tunnelling between branches is in the conductivity, and is left out of the shares of the heat and of the medians.", "The crystal is taken as perfectly ordered, and any mixing of its elements on one kind of site, as in a solid solution, would usually lower the conductivity, and greatly if their masses differ widely.", "An element's sites are numbered in the order in which the structure lists them.", "The heat capacity and the diffusivity too are the vibrations' alone.", "Wavevectors q are in the reciprocal axes of the conventional cell.", "The remaining notes are on the crystal's structure and ground state.", "r²SCAN can choose the wrong magnetic order, or give one to a crystal that really has none."], "caution": "The crystal's structure or ground state is in some doubt; see the notes after the results.", "structure": {"cell": {"a": 5.06, "b": 5.334, "c": 6.621, "alpha": 69.42, "beta": 87.14, "gamma": 68.8}, "sites": [["Cu", "1a", 0, 0, 0], ["Mg", "2i", 0.2729, 0.232, 0.3127], ["As", "2i", 0.3658, 0.3594, 0.7744], ["O", "2i", 0.1359, 0.6929, 0.6535], ["O", "2i", 0.2358, 0.2054, 0.0102], ["O", "2i", 0.3138, 0.6296, 0.1664], ["O", "2i", 0.4073, 0.1576, 0.6198]], "relaxed_in": "r²SCAN", "starting_structure": "a calculated one from the Open Quantum Materials Database"}, "values": {"conductivity_W_per_m_K": 11, "conductivity_by_axis_W_per_m_K": {"a": 14, "b": 11, "c": 9.8}, "principal_conductivities_W_per_m_K": [7.6, 11, 15], "isotopically_pure_conductivity_W_per_m_K": 11, "conductivity_in_100_nm_grains_W_per_m_K": 7.1, "conductivity_by_axis_within_one_100_nm_grain_W_per_m_K": {"a": 9.0, "b": 7.0, "c": 6.3}, "frequency_below_which_heat_is_carried_in_100_nm_grains_cm-1": {"50%": 93, "90%": 242}, "percent_of_heat_by_the_lowest_three_branches_in_100_nm_grains": 62, "lattice_thermal_diffusivity_mm2_per_s": 4.5, "isochoric_heat_capacity_MJ_per_m3_K": 2.48, "heat_carriers": {"median_free_path_nm": 47, "median_speed_km_per_s": 3.0, "median_lifetime_ps": 14, "percent_of_heat_capacity_that_carries_half_the_heat": 1.3}, "frequency_below_which_heat_is_carried_cm-1": {"50%": 71, "90%": 188}, "percent_of_heat_by_frequency_cm-1": {"0 to 50": 32, "50 to 100": 38, "100 to 150": 15, "150 to 200": 7, "200 to 250": 3, "250 to 300": 2, "over 300": 4}, "percent_of_heat_by_branch": {"1": 26, "2": 28, "3": 20, "4": 5, "5": 3, "6": 3, "7 to 39": 14}, "modes_that_carry_the_most_heat": [{"branch": 2, "at": "q = (1/11, 0, 0)", "equivalent_wavevectors": 2, "frequency_cm-1": 23, "speed_km_per_s": 3.6, "lifetime_ps": 140, "percent_of_heat": 2.1}, {"branch": 3, "at": "q = (1/11, 0, 0)", "equivalent_wavevectors": 2, "frequency_cm-1": 44, "speed_km_per_s": 7.0, "lifetime_ps": 31, "percent_of_heat": 1.7}, {"branch": 2, "at": "q = (0, 1/9, 0)", "equivalent_wavevectors": 2, "frequency_cm-1": 28, "speed_km_per_s": 3.9, "lifetime_ps": 85, "percent_of_heat": 1.7}, {"branch": 3, "at": "q = (1/11, 1/9, 0)", "equivalent_wavevectors": 2, "frequency_cm-1": 47, "speed_km_per_s": 5.9, "lifetime_ps": 36, "percent_of_heat": 1.6}, {"branch": 2, "at": "q = (0, 0, 1/7)", "equivalent_wavevectors": 2, "frequency_cm-1": 27, "speed_km_per_s": 4.0, "lifetime_ps": 73, "percent_of_heat": 1.6}, {"branch": 1, "at": "q = (0, 1/9, 1/7)", "equivalent_wavevectors": 2, "frequency_cm-1": 29, "speed_km_per_s": 3.6, "lifetime_ps": 89, "percent_of_heat": 1.5}, {"branch": 1, "at": "q = (1/11, 0, 0)", "equivalent_wavevectors": 2, "frequency_cm-1": 19, "speed_km_per_s": 3.0, "lifetime_ps": 150, "percent_of_heat": 1.5}, {"branch": 3, "at": "q = (0, 1/9, 0)", "equivalent_wavevectors": 2, "frequency_cm-1": 44, "speed_km_per_s": 5.9, "lifetime_ps": 29, "percent_of_heat": 1.3}], "heat_capacity_weighted_anharmonic_linewidth_percent_of_frequency": 1.4, "cubic_forces_at_classical_thermal_displacements_percent_of_harmonic": 16, "four_phonon_percent_of_heat_carrying_phonons_scattering": 6, "tunnelling_percent_of_conductivity": 3}, "ground_state": {"method": "r²SCAN", "program": "dft", "energy_above_hull_meV_per_atom": 0, "magnetic_order": "antiferromagnetic"}, "notes_on_the_results": {"notes": ["The direction of the lowest principal value lies 23° from the normal to a and b.", "The conductivity would be 6% higher without four-phonon scattering, and 1% lower in the relaxation-time approximation.", "Our own correction for the longest sound waves, which phono3py's mesh samples poorly, gives 12% of the conductivity.", "The grains' walls are taken to scatter every phonon. The conductivity in grains includes 0.34 W/(m K) of tunnelling, which was calculated again with the walls' scattering added to the modes' widths. The values by axis within one grain include tunnelling.", "By the fitted force constants, the lowest optical mode at Γ is 118 cm⁻¹, moving the atoms mostly along b, with 56% of its kinetic energy on O (27% on O1 and 23% on O4) and 36% on As; and the lowest mode of the waves that double the cell, at q = (0, 0, 1/2), is 55 cm⁻¹, with 37% of its kinetic energy on As, 28% on O (10% on O2), 22% on Cu and 13% on Mg. A mode can be low because its atoms are heavy, so these shares needn't show which atom is held most loosely.", "A separate calculation of its harmonic spectrum, by frozen waves, found no imaginary mode at its own wavevectors.", "The remaining notes are on the crystal's structure and ground state.", "Without a U, the gap in r²SCAN of a compound with moments on an open d shell can be several times too narrow."]}, "run_times": {"this_property": ["Drawing of randomly displaced supercells: 2 s on 4 vCPUs (AMD EPYC).", "r²SCAN single point, 74 runs (spin-polarised): from 19 s (78 atoms, 2×2×2 k-mesh) to 1.7 min (130 atoms, 12 k-points) on 16 vCPUs (AMD EPYC), summing to 55 min.", "PBEsol+U single point, 3 runs (26 atoms, spin-polarised): from 7 s (36 k-points) to 22 s (144 k-points) on 16 vCPUs (AMD EPYC), summing to 39 s.", "PBEsol+U search for the lowest filling of the orbitals (26 atoms, 12 k-points, spin-polarised, light settings): 22 s on 4 vCPUs (AMD EPYC).", "PBEsol+U relaxation (26 atoms, 36 k-points, spin-polarised, 6 steps): 21 s on 16 vCPUs (AMD EPYC).", "PBEsol+U single point with band energies, 2 runs (26 atoms, 144 k-points, spin-polarised): 27 s (bands at 29 k-points) and 36 s (bands at 129 k-points) on 16 vCPUs (AMD EPYC).", "PBEsol+U DFPT permittivity and Born charges with their ground state (26 atoms, 60 k-points, further k-points of its own for the field's response, spin-polarised): 1.9 min on 16 vCPUs (AMD EPYC).", "phono3py and FourPhonon, phonon Boltzmann transport with three-phonon scattering and randomly sampled four-phonon processes, after a fit of force constants to given forces (13 atoms, 693 three-phonon q-points): 10 min on 16 vCPUs (AMD EPYC).", "Together these used 18 vCPU-hours."]}}